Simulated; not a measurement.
{"formula": "MnGeSe3", "space_group": "R-3", "property": "orbital make-up of the electronic states", "method": {"name": "r²SCAN+rVV10, with Löwdin's projections of the states", "program": "our DFT code", "known_error": "In our tests on 61 crystals, our DFT code and VASP agreed within 0.05 eV on a centre and 1 point on a share nine times in ten, but another choice of orbitals often changes a share by 10 to 60% of itself, and typically moves a centre by 0.1 eV, or by 0.3 for an early metal's d and 0.7 for a metal's p."}, "notes": ["Our DFT code projects the states on free atoms' orbitals, made orthogonal by Löwdin's method, and our own script averages over energy, so counts and shares are approximate.", "A shell's centre is the mean energy of the middle 80% of its filled states, over all its element's atoms, and its marks are the means around their 10% and 90% points. Its count includes its share of the bonds, so a formally empty shell has one too.", "Energies are from the Fermi level, and states are counted down to −12 eV, or −17 for Ge 4s, Ge 4p and Se 4p. A shell may have gaps between its marks, so its centre is a mean and needn't be a level. Weight in a distant band can pull a mark far out, and the centre too.", "Densities of states are of both spins, and are converged to about 5%, except beside narrow peaks and in dips. Those at the Fermi level are averaged over about 0.1 eV, so beside a steep edge they take in its tail.", "The rest of the states lies in shells that aren't named, such as most elements' outer s, or in no orbital, as between the atoms. Most metals' empty p shells aren't projected on, so their neighbours' counts and shares take in part of that weight.", "These states are calculated without spin–orbit coupling, which would split Se 4p.", "The remaining notes are on the crystal's structure and ground state.", "Without a U, r²SCAN+rVV10 can turn an insulating sulfide or selenide with moments into a metal, as r²SCAN did GaV₄S₈ in our tests, though most such metals had no gap in HSE06 either.", "r²SCAN+rVV10 can give a metal moments that are too large, or that the real one lacks, and can choose the wrong order."], "caution": "The crystal's structure or ground state is in some doubt; see the notes after the results.", "values": {"filled_shells": {"Mn 3d": {"electrons_per_atom": 5.3, "centre_eV": -3.46, "lower_mark_eV": -4.5, "upper_mark_eV": -1.7}, "Ge 4s": {"electrons_per_atom": 1.3, "centre_eV": -9.77, "lower_mark_eV": -14.5, "upper_mark_eV": -5.4}, "Ge 4p": {"electrons_per_atom": 2.4, "centre_eV": null, "lower_mark_eV": null, "upper_mark_eV": -1.6}, "Se 4p": {"electrons_per_atom": 4.5, "centre_eV": -3.07, "lower_mark_eV": -5.7, "upper_mark_eV": -1.1}}, "states_at_the_fermi_level_per_eV_per_atom": 0.41, "mean_states_per_eV_per_atom_in_ranges_from_the_fermi_level": {"−1.5 to 0 eV": 0.41, "−0.3 to 0 eV": 0.4, "0 to 0.3 eV": 0.39, "0 to 1.5 eV": 0.2}, "shares_at_the_fermi_level_percent": {"Se 4p": 71, "Mn 3d": 22, "Ge 4p": 3, "Ge 4s": 1, "the rest": 3}, "states_at_the_fermi_level_per_eV_per_atom_of_its_element": {"Mn 3d": 0.44, "Ge 4s": 0.013, "Ge 4p": 0.06, "Se 4p": 0.48}}, "structure": {"cell": {"a": 6.38, "c": 19.375}, "sites": [["Mn", "6c", 0, 0, 0.1658], ["Ge", "6c", 0, 0, 0.439], ["Se", "18f", 0.0023, 0.3638, 0.4139]], "relaxed_in": "r²SCAN+rVV10", "starting_structure": "a calculated one from the Alexandria database"}, "ground_state": {"method": "r²SCAN+rVV10", "program": "our DFT code", "energy_above_hull_meV_per_atom": 50, "magnetic_order": "ferromagnetic"}, "notes_on_the_results": {"notes": ["Part of Ge 4p lies far down, among the s bands, which pull its lower mark down to −13.4 eV, and can pull its centre too, which comes out at −5.56 eV, so neither is given as a value.", "Within 1.5 eV of the Fermi level the density of states, per eV and atom and averaged over about 0.1 eV, is highest (0.72) at −1.40 eV. Within 1.5 eV of the Fermi level it is lowest (0.050) at +0.60 eV.", "The remaining notes are on the crystal's structure and ground state.", "The Mn ions lie on a symmetry axis and, by a rough count from the net moment, may have their d level partly filled. Uniform strains that split it led to no clearly lower state, but no run started from a Jahn–Teller distortion that alternates from ion to ion. So r²SCAN+rVV10 could have missed a gap that needs such a distortion, or an order of the orbitals or charges."]}, "run_times": {"this_property": ["Our DFT code, r²SCAN+rVV10 single point with density of states (10 atoms, 7×7×7 k-mesh, 13×13×13 k-mesh for the density of states, spin-polarised): 96 s on 16 vCPUs (AMD EPYC)."]}}